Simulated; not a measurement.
{"material": "amorphous In₇₄W₁₈Zn₈ oxide", "nominal_atomic_percent": {"In": 27.11, "O": 63.37, "W": 6.59, "Zn": 2.93}, "how_its_cells_were_made": "The learned potential PET-MAD-S 1.6 cooled 6 melts of about 102 atoms (starting temperature 3100 to 3300 K) at 67 to 72 K/ps, with its pressure corrected to DFT's, to 45% of their starting temperature, and then to 300 K in a few ps. VASP, in r²SCAN+rVV10 without spin, then relaxed each glass's atoms and volume at 0 K. Springs kept the hot anions from pairing. So fast a quench leaves more disorder than a real glass has, and the composition may really crystallise or unmix.", "cell": "Number 4 of 6. One cell's values scatter about the glass's.", "atoms_in_the_cell": {"In": 26, "O": 63, "W": 7, "Zn": 3}, "structure": {"method": "A learned potential's quench, last relaxed in r²SCAN+rVV10 by our DFT code.", "cubic_cell_side_angstrom": 11.058, "positions_angstrom": {"In": [[5.22, 3.52, 10.8], [9.31, 6.95, 8.61], [5.53, 9.01, 1.38], [2.18, 9.79, 1.66], [3.25, 6.67, 0.67], [10.08, 9.8, 6.99], [9.86, 1.61, 5.56], [1.53, 2.14, 10.98], [7.22, 10.9, 4.28], [10.31, 11.03, 2.35], [9.15, 3.02, 9.89], [5.24, 9.89, 6.69], [7.28, 0.55, 0.44], [10.43, 10.98, 10.14], [1.53, 1.66, 7.47], [0.39, 5.23, 10.39], [4.5, 2.14, 5.9], [6.74, 4.28, 8.11], [5.99, 8.08, 9.51], [9.96, 4.34, 6.95], [4.37, 1.06, 2.08], [9.1, 2.85, 2.9], [10.17, 8.29, 3.99], [1.9, 2.07, 3.65], [4.12, 7.52, 4.38], [1.9, 10.26, 5.0]], "O": [[0.69, 9.57, 3.23], [2.61, 2.27, 1.68], [10.04, 7.29, 1.96], [8.63, 0.2, 6.51], [5.6, 1.4, 10.47], [7.96, 7.44, 10.18], [9.68, 4.67, 2.2], [3.99, 5.55, 3.57], [8.9, 1.37, 1.44], [6.77, 9.11, 5.32], [0.41, 0.12, 6.28], [9.34, 9.7, 0.59], [3.85, 8.29, 2.44], [4.84, 4.84, 8.98], [10.64, 9.34, 8.95], [2.03, 8.35, 0.26], [6.58, 4.49, 3.46], [1.09, 4.02, 3.58], [5.59, 2.71, 1.7], [10.84, 3.38, 0.12], [10.45, 7.13, 10.45], [1.31, 5.8, 1.45], [5.82, 0.27, 8.18], [2.57, 1.28, 5.56], [3.86, 10.74, 0.44], [11.05, 6.39, 4.18], [2.86, 0.05, 3.19], [3.29, 3.08, 7.42], [3.6, 9.19, 5.6], [0.33, 8.56, 5.79], [8.43, 2.88, 7.79], [5.79, 6.63, 5.29], [7.19, 3.82, 10.13], [10.97, 6.24, 7.12], [8.48, 7.18, 4.69], [5.96, 3.49, 6.37], [1.22, 3.97, 8.73], [0.66, 0.16, 0.76], [5.51, 0.45, 5.35], [7.96, 1.79, 4.26], [8.71, 8.28, 7.17], [2.64, 5.76, 7.29], [2.26, 6.95, 5.05], [6.08, 8.1, 7.51], [0.2, 2.85, 6.44], [9.06, 10.05, 3.7], [1.91, 8.23, 7.93], [4.53, 4.95, 1.19], [4.29, 9.39, 9.03], [9.23, 3.87, 5.03], [3.13, 0.76, 8.92], [8.59, 0.91, 9.79], [3.18, 3.28, 10.19], [0.48, 1.42, 9.27], [6.18, 10.86, 2.29], [7.48, 8.03, 1.67], [7.77, 5.9, 7.2], [9.74, 4.92, 9.02], [5.09, 7.42, 0.1], [10.83, 1.61, 3.59], [6.32, 9.93, 10.64], [2.35, 5.91, 9.95], [4.13, 2.83, 3.87]], "W": [[0.21, 5.31, 2.8], [4.54, 11.06, 9.68], [4.94, 4.22, 2.89], [7.27, 7.39, 5.98], [2.96, 4.47, 8.61], [1.44, 7.13, 6.63], [8.95, 7.94, 0.68]], "Zn": [[1.09, 8.31, 9.72], [7.35, 3.58, 5.12], [7.63, 1.02, 7.97]]}}, "density": {"method": "The volume that VASP's r²SCAN+rVV10 gave after the learned potential's quench.", "known_error": "It was 4% from the measured density (root mean square) in 45 oxide glasses and dense films.", "g_per_cm3": 6.73}, "thermal_conductivity": {"method": "Calculated by the harmonic theory of Allen and Feldman, in r²SCAN+rVV10 without spin, by our plane-wave PAW DFT code. That relaxed the cell's atoms again at its volume, to 0.003 eV/Å, and found its force constants by perturbation theory, at 500 eV and Γ. They were interpolated to 4×4×4 wavevectors, with the long-ranged forces of the Born charges. A mode's diffusivity sums its couplings to the others by the heat flux, and we gave that sum's delta function a Gaussian's standard deviation of 0.97 meV, which is four spacings of the lower half of the modes. The modes have Bose–Einstein statistics, and the structure is frozen at every temperature. Anharmonicity, the long free paths of sound waves, any electrons' heat and a film's interfaces are left out.", "known_error": "It usually reads low, and it failed its check on films. For about 55 bulk oxide glasses at room temperature, it gave a median 0.8 of the measured value, and 0.65 to 1.1 for eight in ten. About a quarter of those were measured as diffusivities, which we multiplied by our own heat capacities. For 19 oxide and nitride films the median was 0.8 too, but that range was 0.5 to 1.6, and it predicted the changes between one laboratory's films no better than assuming none. In–Zn and In–Ga–Zn oxides read 0.45 to 0.75, and no oxide of Hf or Zr could be checked. Other temperatures are nearly unchecked, and the cold values can be much lower still, as Si₃N₄'s was at 100 K.", "at_300_k_w_per_m_k": 0.688, "along_x_y_and_z_at_300_k_w_per_m_k": [0.7, 0.693, 0.67], "by_temperature_w_per_m_k": {"100 K": 0.395, "150 K": 0.513, "200 K": 0.593, "250 K": 0.649, "300 K": 0.688, "400 K": 0.736, "500 K": 0.762, "600 K": 0.778}}, "dielectric_response": {"method": "Perturbation theory in r²SCAN+rVV10 by our DFT code, on a shifted 2×2×2 mesh, with the ions' part from the harmonic modes at Γ. One soft mode can dominate that part in a cell.", "known_error": "These weren't themselves checked against measurements. In 356 oxide cells both constants were a median 2% above those of a method in VASP, whose static constant erred by about 25% against measured oxides. That one was 1.6 to 1.8 times too high for five of nine films with much La or Zr, and only 0.4 to 0.6 of the four highest measured constants, those of Nb₂O₅, SrTa₂O₆, LaLuO₃ and a bismuth borate.", "electronic_dielectric_constant": 4.3, "static_dielectric_constant": 19.8, "mean_born_charges_e": {"In": 3.36, "O": -2.15, "W": 5.97, "Zn": 2.16}}, "run_times": ["r²SCAN+rVV10 relaxation, perturbation theory with a field and Allen–Feldman sums in our DFT code (99 atoms): 578 s on 16 vCPUs (AMD EPYC)."]}